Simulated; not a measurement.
{"formula": "C13H16O3", "space_group": "P2_1", "property": "effective masses", "method": {"name": "r²SCAN+rVV10 without spin–orbit coupling or phonons, as the bare bands' conductivity masses, averaged over each edge's carriers at 300 K", "program": "The DFT code and BoltzTraP2 26.3.1"}, "notes": ["A carrier's mass is the harmonic mean over directions.", "The distance to the next band is the least at one k-point, among the states within 0.1 eV of the edge.", "A density-of-states mass gives the effective density of states at 300 K, and can lie under the conductivity mass where a band isn't parabolic.", "Values are capped at 50 mₑ. A heavier mass is only rough, and the interpolation's noise can make it far too light.", "Coordinates of k are in the reciprocal axes of the conventional cell.", "The remaining notes are on the crystal's structure and ground state.", "In a crystal of molecules, the gap in r²SCAN+rVV10 was typically 35 to 45% narrower than by G₀W₀ in our tests."], "values": {"electron_mass_mₑ": 4.5, "electron_masses_by_direction_mₑ": {"along a": 2.7, "along b": 3.5, "normal to the ab plane": "over 50"}, "electron_density_of_states_mass_mₑ": 4.9, "effective_density_of_conduction_states_at_300_K_per_cm3": 2.7e+20, "conduction_bottom_at": "zone-boundary point k = (0.5, 0, −0.5)", "distance_to_the_next_conduction_band_eV": 0.12, "hole_mass_mₑ": 15, "hole_masses_by_direction_mₑ": {"at 2° from c": 12, "along b": 16, "at 2° from the normal to the bc plane": 18}, "hole_density_of_states_mass_mₑ": 9.1, "effective_density_of_valence_states_at_300_K_per_cm3": 6.9e+20, "valence_top_at": "zone-boundary point k = (0.5, 0, −0.5)", "distance_to_the_next_valence_band_eV": 0.0}, "structure": {"cell": {"a": 8.067, "b": 6.196, "c": 10.927, "beta": 97.07}, "sites": [["C", "2a", 0.0351, 0.0043, 0.4463], ["C", "2a", 0.1188, 0.1884, 0.2589], ["C", "2a", 0.1686, 0.0263, 0.3611], ["C", "2a", 0.1896, 0.8677, 0.9802], ["C", "2a", 0.192, 0.8014, 0.3064], ["C", "2a", 0.2234, 1, 0.8834], ["C", "2a", 0.2641, 0.6655, 0.9963], ["C", "2a", 0.2852, 0.9737, 0.5704], ["C", "2a", 0.3241, 0.0856, 0.4519], ["C", "2a", 0.3302, 0.9314, 0.8002], ["C", "2a", 0.3626, 0.0686, 0.6918], ["C", "2a", 0.3734, 0.5965, 0.915], ["C", "2a", 0.405, 0.7285, 0.8178], ["H", "2a", 0.0011, 0.1387, 0.2065], ["H", "2a", 0.0753, 0.7458, 0.2549], ["H", "2a", 0.1011, 0.3491, 0.2951], ["H", "2a", 0.104, 0.9229, 0.0427], ["H", "2a", 0.1661, 0.1586, 0.8721], ["H", "2a", 0.2147, 0.1957, 0.1965], ["H", "2a", 0.2316, 0.6811, 0.3769], ["H", "2a", 0.238, 0.5619, 0.0717], ["H", "2a", 0.2593, 0.3765, 0.5009], ["H", "2a", 0.2869, 0.8119, 0.2435], ["H", "2a", 0.3164, 0.8024, 0.5667], ["H", "2a", 0.3171, 0.233, 0.7014], ["H", "2a", 0.4375, 0.0158, 0.4237], ["H", "2a", 0.4341, 0.4404, 0.9282], ["H", "2a", 0.489, 0.6739, 0.7538], ["H", "2a", 0.4968, 0.0764, 0.6857], ["O", "2a", 0.1153, 0.4992, 0.583], ["O", "2a", 0.1021, 0.9834, 0.5635], ["O", "2a", 0.3522, 0.309, 0.465]], "relaxed_in": "r²SCAN+rVV10", "starting_structure": "a measured one from the Crystallography Open Database"}, "ground_state": {"method": "r²SCAN+rVV10", "program": "dft", "energy_above_hull_meV_per_atom": 141, "magnetic_order": "none"}, "notes_on_the_results": {"notes": ["Electrons, whose edge lies at the zone-boundary point k = (0.5, 0, −0.5): 2.67 mₑ along a, 3.54 along b and 260 normal to the ab plane, with a harmonic mean of 4.54. Their density-of-states mass, with all bands and valleys, is 4.86 mₑ. At the edge's own wavevector, the next band lies 0.31 eV higher. Among the states within 0.1 eV of the edge, that vertical distance falls to about 0.12 eV.", "The remaining notes are on the crystal's structure and ground state.", "Its volume ends 6% smaller than in the measured structure from which it began. The calculation leaves out thermal and zero-point expansion."], "on_the_method": {"known_error": "We have no test on crystals of molecules or on bands as narrow as its electrons' and holes', whose masses depend strongly on the functional, and whose real carriers often hop as small polarons."}}, "run_times": {"this_property": ["r²SCAN+rVV10 single point with band energies, 5 runs (64 atoms, 18 k-points): from 20 s (bands at 33 k-points) to 92 s (bands at 320 k-points) on 16 vCPUs (AMD EPYC), summing to 4.8 min.", "BoltzTraP2, band interpolation and Boltzmann transport (64 atoms, 12 bands, 258 irreducible k-points): 5 s on 4 vCPUs (AMD EPYC).", "Together these used 77 vCPU-minutes."]}}